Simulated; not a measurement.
{"formula": "Cs2LiScCl6", "space_group": "R-3m", "property": "point defect", "of": {"defect": "Zr on Sc's site", "site": ["Sc", "3b", 0, 0, 0.5]}, "method": {"name": "HSE06 supercell at one k-point, with the atoms held where r²SCAN+rVV10 left them after a search in PBEsol, and corrected for its size", "program": "VASP 6.6.1, with our DFT code for the band gap and the permittivities, and pydefect 0.10.1 for the correction"}, "notes": ["Charges from +1 to −1 were calculated, in a supercell of 60 atoms whose images lie 12.5 Å apart. There, at one mean-value k-point, away from Γ, VASP relaxed twelve defect structures with PBEsol, and then, with r²SCAN+rVV10, the best at each charge that the defect held. A relaxation stops, often at its first step in the second functional, once it is predicted to gain under 4 meV more in the first or 8 meV in the second, and that gain is counted. One that runs out of steps may have up to 50 meV left. The size correction (after Kumagai and Oba) uses a static permittivity of 7.4 to 8.5 by axis. Of two sites it is on the one that is lowest at a charge of +1, by 0.02 eV in PBEsol. Its other charges were started only there, and on another site its levels may differ.", "Each charge's spin was chosen at a k-point that splits degenerate levels, and in PBEsol unless another came close there, so a higher one may be the true one. Only the nearest neighbours are listed, so longer bonds may be left out.", "The remaining notes are on the crystal's structure and ground state.", "The gap of a halide in r²SCAN+rVV10 is typically 25 to 35% too narrow, by our tests."], "caution": "Some of these results are doubtful; see the notes after them.", "structure": {"cell": {"a": 7.224, "c": 35.647}, "sites": [["Cs", "6c", 0, 0, 0.1261], ["Cs", "6c", 0, 0, 0.2893], ["Li", "6c", 0, 0, 0.4109], ["Sc", "3a", 0, 0, 0], ["Sc", "3b", 0, 0, 0.5], ["Cl", "18h", 0.1588, 0.8412, 0.4583], ["Cl", "18h", 0.1627, 0.8373, 0.0401]], "relaxed_in": "r²SCAN+rVV10", "starting_structure": "a measured one from the Crystallography Open Database"}, "values": {"host_band_gap_eV": 5.41, "stable_charges": [1, 0], "further_charges_may_be_stable": true, "transition_levels": [{"charges": "+1/0", "above_valence_band_eV": 3.98, "below_conduction_band_eV": 1.43}]}, "ground_state": {"method": "r²SCAN+rVV10", "program": "our DFT code", "energy_above_hull_meV_per_atom": 0, "magnetic_order": "none"}, "notes_on_the_results": {"notes": ["VASP then ran HSE06 on three of the defect's structures and on the perfect cell, with the atoms held. Those are the states that were stable in r²SCAN or might become so, with any other spin that lay lowest in PBEsol but that neither of the two could hold, and the hybrid hasn't tested any other charge. The valence-band top is the perfect cell's highest level, moved by r²SCAN's step from its k-point to the true top, and the gap of 5.4 eV is HSE06's by our DFT code.", "As the Fermi level rises through the gap, the defect's charge goes from +1 to 0. (+1/0) lies 3.98 eV above the valence-band top and 1.43 eV below the conduction-band bottom. No negative state was found to be stable in the gap.", "Counting from the valence-band top, the study from r²SCAN+rVV10's energies, in the same gap, has (+1/0) at 4.02 eV.", "At a charge of +1, it has 6 Cl at 2.47 Å, where Sc had 6 Cl at 2.48 Å. At a charge of 0, with one unpaired electron and 96% of the atoms' spin on one Zr, it has 6 Cl at 2.53 Å, where Sc had 6 Cl at 2.48 Å.", "At a charge of −1 the run of a structure that isn't among the stable ones in r²SCAN didn't finish soundly, and is left out.", "Where Zr has a partly filled d or f shell, its levels are less sure, since its structures and spins come from semilocal functionals, and a hybrid too can misplace such a shell. At a charge of −1 a state with two unpaired electrons lay lowest in PBEsol, but had some of its charge in a band. So the one that was kept, with no unpaired electrons, may be an excited state, and that charge more stable than it seems. At a charge of −1 the extra electrons spread widely from each of the search's usual starting structures that settled in PBEsol, whose conduction band lies too low. A DX centre isn't ruled out.", "HSE06 often makes so wide a gap too narrow, by a few tenths of an eV or, in the widest, by over 2 eV, so levels may lie further from one edge or both than is given, and one just inside the true gap may be missed."], "on_the_method": {"known_error": "Twenty donors' levels were 0.13 eV from measured ones on average, but the eight deeper than 0.1 eV were 0.3 off and the worst 1.2."}}, "run_times": {"this_property": ["Our DFT code, r²SCAN single point, 2 runs (20 atoms): 8 s (25 k-points) and 22 s (108 k-points) on 4 vCPUs (AMD EPYC).", "Our DFT code, r²SCAN single point with band energies (20 atoms, 25 k-points, bands at 26 k-points): 11 s on 16 vCPUs (AMD EPYC).", "Our DFT code, r²SCAN single point with band energies (20 atoms, 25 k-points, bands at 3 k-points): 10 s on 4 vCPUs (AMD EPYC).", "Our DFT code, HSE06 single point (20 atoms, 16 k-points): 31 s on 16 vCPUs (AMD EPYC).", "Our DFT code, r²SCAN single point with band energies (20 atoms, 32 k-points, bands at 4 k-points): 24 s on 4 vCPUs (Intel Xeon).", "Our DFT code, r²SCAN DFPT Γ-point phonons, permittivity and Born charges with their ground state (20 atoms, 25 k-points, further k-points of its own for the field's response): 31 s on 16 vCPUs (AMD EPYC).", "pydefect, finite-size charge corrections, 13 runs: 2 to 3 s each on 4 vCPUs (AMD EPYC), summing to 36 s.", "Its runs, timed or not, include those on the perfect crystal, and the semilocal search for the defect's structures."]}}